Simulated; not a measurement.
{"step": "N(CH3)3* → CH3N(CH2)CH3* + H*", "face": "Al₃Ti(110)", "about": "Part of a network of reactions for the thermal atomic layer deposition of Al3Ti on itself. The slab was cut from the crystal at rev-vdW-DF2's lattice (a = 3.833, c = 8.610 Å), and is 8.1 Å thick, with its lowest 57% of atoms held and Al outermost. In rev-vdW-DF2 it had the lowest surface energy of 23 endings of 9 low-index faces that aren't polar, each in its smallest cell, at chemical potentials midway between those of the film's equilibria with its two neighbouring solids. In rev-vdW-DF2's tests of this slab with Cl, CO and an adatom, a finer k-mesh than the energies' moved an energy of adsorption by up to 0.03 eV (1.9%), a wider cell (where the site was the same) by 0.007 eV (0.5%), and more held layers by 0.07 eV (4.5%), where the percentages are of those energies' mean size.", "method": "Plane-wave PAW DFT in our DFT code. rev-vdW-DF2 made the structures and vibrations, from starts that learned potentials proposed, and r²SCAN+rVV10, optB88-vdW and RPBE are single points on those structures. optB88-vdW is close kin to rev-vdW-DF2, so their agreement shows little, and RPBE has no dispersion, so it binds large fragments too weakly. A star marks what is adsorbed. Each fragment is alone in its cell on a clean face, where a film that grows is crowded and rough. Energies are electronic, with no zero-point energy unless they say so. The slab is Al66Ti18, with its lowest 48 atoms held, in a cell of 1.40 nm² by 25 Å, with a dipole correction. Its k-mesh is 2×2 shifted for structures and 3×3 shifted for energies, which are extrapolated from a Gaussian smearing of 0.2 eV. Each energy had a search for lower electronic states. rev-vdW-DF2's also tested for a magnet, and the other methods have spin only where it found one. Wavenumbers are with the slab held still, so by the reduced mass the stretch of a bond to one of its atoms is too low, by up to about half where that atom is much the lighter. Reactants and products are each at their lowest found, and apart, from runs that aren't among those timed here. Free molecules and solids were relaxed in rev-vdW-DF2 too, in cells and meshes of their own, and each method has one cutoff for them and the slab. Atoms count as bonded within 1.22 times the sum of their covalent radii plus 0.1 Å, and hollows of different stacking aren't told apart.", "search": "The learned potential PET-MAD began 18 scans and 40 guesses with the bonds half made, and refined the lowest, which it also tried at 24 other places. Another learned potential climbed from 32 copies of the lowest tops. DFT tried 2 of the lowest paths, and a lower one may exist. Moves between sites and conformers are taken to be faster than the step. One calculator jumped between all these structures, which is the likely cause of any warning on its trajectory's energy.", "known_errors": ["Against 15 barriers of small molecules on Ru, Rh, Ir and NiAl, derived from measurements (three are those of functionals that match molecular beams, one of them RPBE), the mean absolute error was 0.41 eV (46% of the mean size) in rev-vdW-DF2, 0.50 (55%) in r²SCAN+rVV10, 0.35 (39%) in optB88-vdW and 0.16 (18%) in RPBE. On average rev-vdW-DF2 put the 7 from the gas 0.56 eV (77%) too low, the 5 splittings on the surface 0.29 eV (31%) too low and the 3 recombinations 0.28 eV (22%) too high. In rev-vdW-DF2, 29 differences between them of over 0.2 eV (0.87 on average) were 58% off, and 86% had the right sign. So rev-vdW-DF2 missed our pass mark (0.2 eV and 25%, with differences under 50% off and 85% right in sign). RPBE met it. Trends between faces are barely tested. No measured case had a halogen, a precursor or a large ligand, or was on Mo or a silicide.", "A random 162 steps were searched again on PET-MAD alone, about three times as hard and from another seed. In rev-vdW-DF2 its top was over 0.1 eV lower (about 14% of a typical barrier) in 24, and that much higher in 11. Only 10 of the lower ones were converged saddles that lead to the products, and those were at most 0.5 eV lower.", "As a test of the program alone, VASP made r²SCAN+rVV10 single points on the same structures for 1099 steps of smaller fragments without spin. Its barriers differed from our DFT code's by a mean 0.004 eV (0.6% of their mean size), and by at most 0.03."], "outcome": "The top is a saddle that was converged on DFT's forces, with a negative curvature along its mode. DFT relaxations from its two sides gave the structures before and after it. Those could stop at 0.05 eV/Å, so either may be a shelf and no true minimum.", "top_above_the_reactants_eV": {"rev-vdW-DF2": 1.57, "r²SCAN+rVV10": 1.63, "optB88-vdW": 1.63, "RPBE": 1.72, "range": "0.15 eV, 9% of their mean size (0.06 eV without RPBE)"}, "top_above_the_free_molecule_eV": {"rev-vdW-DF2": 0.53, "r²SCAN+rVV10": 0.5, "optB88-vdW": 0.53, "RPBE": 1.45, "range": "0.95 eV, 126% of their mean size (0.03 eV without RPBE)", "signs": "agree"}, "reaction_energy_eV": {"rev-vdW-DF2": 0.29, "r²SCAN+rVV10": 0.31, "optB88-vdW": 0.28, "RPBE": 0.49, "range": "0.21 eV, 61% of their mean size (0.03 eV without RPBE)", "signs": "agree"}, "rates": {"about": "By transition-state theory, at kT/h over the highest in free energy of the top and the two sides, with no tunnelling, diffusion or count of equivalent paths. Where two fragments meet, a constant is per site, and is to be multiplied by both coverages. The adsorbate's atoms vibrate harmonically on a rigid slab, with imaginary modes and those under 50 cm⁻¹ raised to that, which understates the entropy of what is loosely bound.", "°C": [200, 300, 400], "forward": {"rev-vdW-DF2_zero_point_change_to_the_top_eV": -0.19, "rev-vdW-DF2_prefactor_over_the_top_at_300_°C_per_s": "3.7e+12", "log10_rate_constant_per_s": {"rev-vdW-DF2": [-2.2, 0.4, 2.3], "r²SCAN+rVV10": [-2.8, -0.1, 1.8], "optB88-vdW": [-2.8, -0.1, 1.9], "RPBE": [-3.8, -0.9, 1.2], "range": [1.6, 1.3, 1.1], "range_without_RPBE": [0.6, 0.5, 0.5]}}, "backward": {"rev-vdW-DF2_zero_point_change_to_the_top_eV": -0.04, "rev-vdW-DF2_prefactor_over_the_top_at_300_°C_per_s": "2.5e+13", "log10_rate_constant_per_s": {"rev-vdW-DF2": [0.0, 2.4, 4.1], "r²SCAN+rVV10": [-0.3, 2.2, 3.9], "optB88-vdW": [-0.6, 1.9, 3.6], "RPBE": [0.6, 2.9, 4.5], "range": [1.2, 1.0, 0.9], "range_without_RPBE": [0.6, 0.5, 0.5]}}, "from_the_gas": {"about": "Of an ideal gas that is trapped at every collision, and then either leaves or takes this step, on 15 sites a nm².", "collisions_per_site_and_s_at_10_Pa": [11000.0, 9500.0, 8800.0], "log10_chance_per_collision": {"rev-vdW-DF2": [-8.8, -7.9, -7.2], "r²SCAN+rVV10": [-8.5, -7.6, -7.0], "optB88-vdW": [-8.8, -7.9, -7.2], "RPBE": [-18.6, -15.9, -14.0], "range": [10.1, 8.3, 7.0], "range_without_RPBE": [0.3, 0.3, 0.2]}}}, "in_rev-vdW-DF2": {"apart": {"N(CH3)3*": "N to 1 Al", "CH3N(CH2)CH3*": "C to 1 Al; N to 1 Al", "H*": "H to 2 Al and 1 Ti"}, "along_the_path": {"before": {"eV_against_the_top_on_the_structures_mesh": -1.56, "parting_C10–H13_Å": 1.1, "bonded": "N to 1 Al"}, "top": {"eV_against_the_top_on_the_structures_mesh": 0.0, "parting_C10–H13_Å": 1.52, "bonded": "N to 1 Al; C to 1 Al; H to 1 Al"}, "after": {"eV_against_the_top_on_the_structures_mesh": -1.58, "parting_C10–H13_Å": 2.54, "bonded": "N to 1 Al; C to 1 Al; H to 2 Al and 1 Ti"}}, "at_the_top": {"bonds_to_the_slab_Å": {"N5–Al(s)": [2.14], "C10–Al(s)": [2.37], "H13–Al(s)": [1.73]}, "own_bonds_Å": {"C1–N5": 1.48, "N5–C6": 1.48, "N5–C10": 1.48}, "bader_charge_e": -0.83, "bader_charges_e": {"C1": 0.29, "N5": -1.13, "C6": 0.29, "C10": -0.03}, "work_function_eV": {"clean": 4.3, "with_it": 3.59}, "largest_move_of_a_slab_atom_Å": 0.1, "wavenumbers_cm-1": "1362i 53 80 98 178 194 263 273 330 410 423 488 609 745 830 957 991 1032 1057 1077 1164 1227 1233 1382 1385 1417 1426 1428 1442 1447 1509 2913 2920 2958 2994 3000 3019 3020 3032", "structure_Å": "C1 0.00 0.00 2.82; H2 -1.07 0.25 2.74; H3 0.28 -0.07 3.89; H4 0.18 -0.97 2.33; N5 0.81 1.05 2.15; C6 0.55 2.36 2.78; H7 0.79 2.33 3.85; H8 -0.50 2.63 2.64; H9 1.17 3.13 2.28; C10 2.24 0.69 2.15; H11 2.47 -0.20 2.75; H12 2.85 1.54 2.51; H13 2.16 -0.06 0.83; Al(s) 0.28 1.08 0.08; Al(s) 3.14 1.10 -0.01"}}, "notes": ["No barrier was sought between the gas and its adsorbed state."], "notes_on_the_results": {"doubts": ["The minimum just after the top lies 0.29 eV below the products apart, so the way back from there is that much higher."]}, "run_times": ["a search for a fragment's poses with the learned potential PET-MAD (97 atoms): 396 s on 16 vCPUs (AMD EPYC).", "a search for a step's saddles with the learned potential PET-MAD (97 atoms): 970 s on 16 vCPUs (AMD EPYC).", "rev-vdW-DF2 search for a saddle and its ends in our DFT code, with the learned potential PET-MAD choosing the steps (97 atoms): 397 s on 16 vCPUs (AMD EPYC).", "rev-vdW-DF2 relaxation of a slab in our DFT code (84 atoms): 22 s on 16 vCPUs (AMD EPYC).", "rev-vdW-DF2 single point on a slab in our DFT code, with a search for lower electronic states, 3 runs (84 to 97 atoms): 16 to 228 s each on 16 vCPUs (AMD EPYC).", "r²SCAN+rVV10 single point on a slab in our DFT code, with a search for lower electronic states, 2 runs (84 to 97 atoms): 87 to 107 s each on 16 vCPUs (AMD EPYC).", "optB88-vdW single point on a slab in our DFT code, with a search for lower electronic states, 2 runs (84 to 97 atoms): 23 to 45 s each on 16 vCPUs (AMD EPYC).", "RPBE single point on a slab in our DFT code, with a search for lower electronic states, 2 runs (84 to 97 atoms): 21 to 28 s each on 16 vCPUs (AMD EPYC).", "searches for saddles and their ends with a learned potential, and not DFT (97 atoms): 7 s on one shared H100.", "rev-vdW-DF2 force constants of an adsorbate by finite differences in our DFT code, 3 runs (97 atoms): 263 to 563 s each on 16 vCPUs (AMD EPYC, Intel Xeon)."]}